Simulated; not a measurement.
{"formula": "Cs2SeBr4Cl2", "space_group": "I4/mmm", "property": "orbital make-up of the electronic states", "method": {"name": "r²SCAN+rVV10, with Löwdin's projections of the states", "program": "our DFT code", "known_error": "In our tests on 61 crystals, our DFT code and VASP agreed within 0.05 eV on a centre and 1 point on a share nine times in ten, but another choice of orbitals often changes a share by 10 to 60% of itself, and typically moves a centre by 0.1 eV, or by 0.3 for an early metal's d and 0.7 for a metal's p."}, "notes": ["Our DFT code projects the states on free atoms' orbitals, made orthogonal by Löwdin's method, and our own script averages over energy, so counts and shares are approximate.", "A shell's centre is the mean energy of the middle 80% of its filled states, over all its element's atoms, and its marks are the means around their 10% and 90% points. Its count includes its share of the bonds, so a formally empty shell has one too.", "Energies are from the valence-band top, and states are counted down to −17 eV. A shell may have gaps between its marks, so its centre is a mean and needn't be a level. Weight in a distant band can pull a mark far out, and the centre too.", "The shares of the highest filled and the lowest empty state are means over any states that are degenerate with them. Those within 0.3 eV can differ, since a flatter band nearby can outweigh that state.", "The rest of the states lies in shells that aren't named, such as most elements' outer s, or in no orbital, as between the atoms. Most metals' empty p shells aren't projected on, so their neighbours' counts and shares take in part of that weight.", "The empty d shell of Cs isn't projected on, so the other atoms' shares take in part of that weight.", "These states are calculated without spin–orbit coupling, which would split Br 4p, Cs 5p and Se 4p.", "The remaining notes are on the crystal's structure and ground state.", "The gap of a halide in r²SCAN+rVV10 is typically 25 to 35% too narrow, by our tests."], "values": {"filled_shells": {"Cs 5p": {"electrons_per_atom": 6.0, "centre_eV": -6.42, "lower_mark_eV": -6.5, "upper_mark_eV": -6.2}, "Se 4p": {"electrons_per_atom": 3.1, "centre_eV": null, "lower_mark_eV": null, "upper_mark_eV": -4.4}, "Br 4p": {"electrons_per_atom": 5.4, "centre_eV": -1.25, "lower_mark_eV": -3.6, "upper_mark_eV": -0.4}, "Cl 3p": {"electrons_per_atom": 5.4, "centre_eV": -1.8, "lower_mark_eV": -4.1, "upper_mark_eV": -0.7}}, "shares_within_0.3_eV_of_the_valence_band_top_percent": {"Br 4p": 86, "Cl 3p": 7, "the rest": 6}, "shares_within_0.3_eV_of_the_conduction_band_bottom_percent": {"Se 4p": 46, "Br 4p": 41, "Cl 3p": 6, "the rest": 7}, "shares_of_the_highest_filled_state_percent": {"Br 4p": 100}, "shares_of_the_lowest_empty_state_percent": {"Se 4p": 48, "Br 4p": 37, "Cl 3p": 7, "the rest": 8}}, "structure": {"cell": {"a": 7.415, "c": 10.645}, "sites": [["Cs", "4d", 0, 0.5, 0.25], ["Se", "2a", 0, 0, 0], ["Br", "8h", 0.2467, 0.2467, 0], ["Cl", "4e", 0, 0, 0.2281]], "relaxed_in": "r²SCAN+rVV10", "starting_structure": "a calculated one from the Alexandria database"}, "ground_state": {"method": "r²SCAN+rVV10", "program": "our DFT code", "energy_above_hull_meV_per_atom": 4, "magnetic_order": "none"}, "notes_on_the_results": {"notes": ["Part of Se 4p lies far down, among the s bands, which pull its lower mark down to −11.8 eV, and can pull its centre too, which comes out at −5.21 eV, so neither is given as a value.", "The highest energy at which Cs 5p holds most of the states is −6.32 eV, and the next band begins 1.20 eV above that."]}, "run_times": {"this_property": ["Our DFT code, r²SCAN+rVV10 single point with density of states (9 atoms, 5×5×5 k-mesh, 11×11×11 k-mesh for the density of states): 23 s on 16 vCPUs (Intel Xeon)."]}}